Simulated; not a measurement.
{"formula": "TbS2", "space_group": "P2_1/c", "property": "electric field gradients and quadrupole couplings", "method": {"name": "r²SCAN", "program": "our DFT code", "known_error": "In our tests on 74 crystals, 83 quadrupole couplings of various elements lay typically 10% from the measured ones, and within 25% four times in five, though small ones can be far off."}, "notes": ["The gradients are for atoms at rest. Vzz is the tensor's principal value of largest size. A coupling is the size of eQVzz/h, for the isotope's tabulated quadrupole moment Q (Stone, IAEA, INDC(NDS)-0833, 2021). A site's number counts its element's sites in the structure's order.", "Any hyperfine field from the 4f moments of Tb is left out.", "The remaining notes are on the crystal's structure and ground state.", "Tb is calculated as trivalent, with its 4f electrons held in the core, so their moment and levels are left out. Its PAW file is pslibrary's, regenerated with an added f projector that was set by agreement with VASP."], "structure": {"cell": {"a": 7.911, "b": 3.918, "c": 7.863, "beta": 90.13}, "sites": [["Tb", "4e", 0.2249, 0.2116, 0.3709], ["S", "4e", 0.1315, 0.7385, 0.1256], ["S", "4e", 0.4967, 0.6604, 0.3897]], "relaxed_in": "r²SCAN", "starting_structure": "a calculated one from the Materials Project"}, "values": {"sites": {"Tb": {"Vzz_1e21_V_per_m2": null}, "S1": {"Vzz_1e21_V_per_m2": -3.21, "asymmetry": 0.61, "Vzz_axis": "along a (towards a neighbouring Tb)", "isotope": "33S", "quadrupole_coupling_size_MHz": 5.39, "highest_NQR_line_MHz": 2.86}, "S2": {"Vzz_1e21_V_per_m2": 22.6, "asymmetry": 0.21, "Vzz_axis": "towards a neighbouring S", "isotope": "33S", "quadrupole_coupling_size_MHz": 38.0, "highest_NQR_line_MHz": 19.1}}}, "ground_state": {"method": "r²SCAN", "program": "our DFT code", "energy_above_hull_meV_per_atom": 0, "magnetic_order_without_4f_moments": "none"}, "notes_on_the_results": {"notes": ["In 10²¹ V/m², Vzz comes out as −7.45 (asymmetry 0.78) at Tb. That isn't given as a value, since the 4f electrons are frozen as a round shell, which leaves out their own gradient.", "By Löwdin's projections, S1's p orbital along the axis of Vzz holds 1.64 electrons, and the two across it 1.58 each on average; S2's p orbital along the axis of Vzz holds 1.10 electrons, and the two across it 1.65 each on average. These counts move charge from anions to cations, so they compare only between sites with like neighbours, and to about 0.03 electron. In our tests such counts followed large changes of a gradient, but not always those of about 10%.", "The remaining notes are on the crystal's structure and ground state.", "At its size, the gap in r²SCAN is typically 20 to 40% too narrow, by our tests, and can be under half the real one."]}, "run_times": {"this_property": ["Our DFT code, r²SCAN single point with electric field gradients (12 atoms, 168 k-points): 11 s on 4 vCPUs (AMD EPYC).", "Our DFT code, r²SCAN single point (12 atoms, 168 k-points): 16 s on 4 vCPUs (AMD EPYC).", "Together these used 1.8 vCPU-minutes."]}}